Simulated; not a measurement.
{"step": "CH2C(C)CH2* → CH2C(C)CH* + H*", "face": "Mo(111)", "about": "Part of a network of reactions for the thermal atomic layer deposition of Mo on itself. The slab was cut from the crystal at rev-vdW-DF2's lattice (a = 3.149 Å), and is 9.7 Å thick, with its lowest 50% of atoms held. In rev-vdW-DF2 its surface energy is 8% above that of the lowest face that was tried, (110). In rev-vdW-DF2's tests of this slab with Cl, CO and an adatom, a finer k-mesh than the energies' moved an energy of adsorption by up to 0.03 eV (1.5%), a wider cell (where the site was the same) by 0.010 eV (0.6%), and more held layers by 0.06 eV (3.7%), where the percentages are of those energies' mean size.", "method": "Plane-wave PAW DFT in our DFT code. rev-vdW-DF2 made the structures and vibrations, from starts that learned potentials proposed, and r²SCAN+rVV10, optB88-vdW and RPBE are single points on those structures. optB88-vdW is close kin to rev-vdW-DF2, so their agreement shows little, and RPBE has no dispersion, so it binds large fragments too weakly. A star marks what is adsorbed. Each fragment is alone in its cell on a clean face, where a film that grows is crowded and rough. Energies are electronic, with no zero-point energy unless they say so. The slab is Mo84, with its lowest 42 atoms held, in a cell of 1.20 nm² by 25 Å, with a dipole correction. Its k-mesh is 2×2 shifted for structures and 3×3 shifted for energies, which are extrapolated from a Gaussian smearing of 0.2 eV. Each energy had a search for lower electronic states. rev-vdW-DF2's also tested for a magnet, and the other methods have spin only where it found one. Wavenumbers are with the slab held still, so by the reduced mass the stretch of a bond to one of its atoms is too low, by up to about half where that atom is much the lighter. Reactants and products are each at their lowest found, and apart, from runs that aren't among those timed here. Atoms count as bonded within 1.22 times the sum of their covalent radii plus 0.1 Å, and hollows of different stacking aren't told apart.", "search": "The learned potential PET-MAD began 18 scans and 40 guesses with the bonds half made, and refined the lowest, which it also tried at 24 other places. Another learned potential climbed from 32 copies of the lowest tops. DFT tried 3 of the lowest paths, and a lower one may exist. Moves between sites and conformers are taken to be faster than the step. One calculator jumped between all these structures, which is the likely cause of any warning on its trajectory's energy.", "known_errors": ["Against 15 barriers of small molecules on Ru, Rh, Ir and NiAl, derived from measurements (three are those of functionals that match molecular beams, one of them RPBE), the mean absolute error was 0.41 eV (46% of the mean size) in rev-vdW-DF2, 0.50 (55%) in r²SCAN+rVV10, 0.35 (39%) in optB88-vdW and 0.16 (18%) in RPBE. On average rev-vdW-DF2 put the 7 from the gas 0.56 eV (77%) too low, the 5 splittings on the surface 0.29 eV (31%) too low and the 3 recombinations 0.28 eV (22%) too high. In rev-vdW-DF2, 29 differences between them of over 0.2 eV (0.87 on average) were 58% off, and 86% had the right sign. So rev-vdW-DF2 missed our pass mark (0.2 eV and 25%, with differences under 50% off and 85% right in sign). RPBE met it. Trends between faces are barely tested. No measured case had a halogen, a precursor or a large ligand, or was on Mo or a silicide.", "A random 162 steps were searched again on PET-MAD alone, about three times as hard and from another seed. In rev-vdW-DF2 its top was over 0.1 eV lower (about 14% of a typical barrier) in 24, and that much higher in 11. Only 10 of the lower ones were converged saddles that lead to the products, and those were at most 0.5 eV lower.", "As a test of the program alone, VASP made r²SCAN+rVV10 single points on the same structures for 1099 steps of smaller fragments without spin. Its barriers differed from our DFT code's by a mean 0.004 eV (0.6% of their mean size), and by at most 0.03."], "outcome": "The top is a saddle that was converged on DFT's forces, with a negative curvature along its mode. DFT relaxations from its two sides gave the structures before and after it. Those could stop at 0.05 eV/Å, so either may be a shelf and no true minimum.", "top_above_the_reactants_eV": {"rev-vdW-DF2": 0.49, "r²SCAN+rVV10": 0.52, "optB88-vdW": 0.54, "RPBE": 0.53, "range": "0.05 eV, 10% of their mean size (0.05 eV without RPBE)"}, "reaction_energy_eV": {"rev-vdW-DF2": -0.4, "r²SCAN+rVV10": -0.52, "optB88-vdW": -0.33, "RPBE": -0.27, "range": "0.25 eV, 66% of their mean size (0.19 eV without RPBE)", "signs": "agree"}, "rates": {"about": "By transition-state theory, at kT/h over the highest in free energy of the top and the two sides, with no tunnelling, diffusion or count of equivalent paths. Where two fragments meet, a constant is per site, and is to be multiplied by both coverages. The adsorbate's atoms vibrate harmonically on a rigid slab, with imaginary modes and those under 50 cm⁻¹ raised to that, which understates the entropy of what is loosely bound.", "°C": [200, 300, 400], "forward": {"rev-vdW-DF2_zero_point_change_to_the_top_eV": -0.14, "rev-vdW-DF2_prefactor_over_the_top_at_300_°C_per_s": "7.3e+12", "log10_rate_constant_per_s": {"rev-vdW-DF2": [9.1, 9.8, 10.3], "r²SCAN+rVV10": [8.7, 9.5, 10.1], "optB88-vdW": [8.6, 9.4, 10.0], "RPBE": [8.7, 9.5, 10.0], "range": [0.5, 0.4, 0.3], "range_without_RPBE": [0.5, 0.4, 0.3]}}, "backward": {"rev-vdW-DF2_zero_point_change_to_the_top_eV": 0.02, "rev-vdW-DF2_prefactor_over_the_top_at_300_°C_per_s": "6.1e+12", "log10_rate_constant_per_s": {"rev-vdW-DF2": [3.1, 4.8, 6.0], "r²SCAN+rVV10": [1.5, 3.5, 4.9], "optB88-vdW": [3.3, 5.0, 6.1], "RPBE": [4.1, 5.6, 6.7], "range": [2.6, 2.1, 1.8], "range_without_RPBE": [1.8, 1.5, 1.2]}}}, "in_rev-vdW-DF2": {"apart": {"CH2C(C)CH2*": "C to 4 Mo; C to 1 Mo (×2); C to 2 Mo; H to 1 Mo", "CH2C(C)CH*": "C to 4 Mo; C to 1 Mo; C to 3 Mo; C to 2 Mo", "H*": "H to 2 Mo"}, "along_the_path": {"before": {"eV_against_the_top_on_the_structures_mesh": -0.48, "parting_C6–H7_Å": 1.14, "bonded": "C to 4 Mo; C to 1 Mo (×2); C to 2 Mo; H to 1 Mo"}, "top": {"eV_against_the_top_on_the_structures_mesh": 0.0, "parting_C6–H7_Å": 1.56, "bonded": "C to 4 Mo; C to 1 Mo (×2); C to 2 Mo; H to 1 Mo"}, "after": {"eV_against_the_top_on_the_structures_mesh": -0.69, "parting_C6–H7_Å": 2.85, "bonded": "C to 4 Mo; C to 1 Mo (×2); C to 3 Mo; H to 2 Mo"}}, "at_the_top": {"bonds_to_the_slab_Å": {"C1–Mo(s)": [2.11, 2.2, 2.22, 2.29], "C2–Mo(s)": [2.3], "C3–Mo(s)": [2.29], "C6–Mo(s)": [2.11, 2.54], "H7–Mo(s)": [1.84]}, "own_bonds_Å": {"C1–C2": 1.46, "C2–C3": 1.42, "C3–H4": 1.09, "C3–H5": 1.1, "C2–C6": 1.45, "C6–H8": 1.11}, "bader_charge_e": -1.74, "bader_charges_e": {"C1": -0.92, "C2": -0.08, "C3": -0.24, "H4": 0.03, "H5": 0.04, "C6": -0.45, "H7": -0.15, "H8": 0.03}, "work_function_eV": {"clean": 4.27, "with_it": 4.15}, "d_band_centre_of_the_bonded_atoms_when_clean_eV": -0.16, "largest_move_of_a_slab_atom_Å": 0.16, "wavenumbers_cm-1": "1080i 169 209 283 302 349 391 519 573 589 619 670 778 818 924 972 1078 1227 1299 1412 1531 2915 3008 3103", "structure_Å": "C1 0.00 0.00 0.45; C2 0.45 0.90 1.51; C3 1.52 0.45 2.32; H4 2.01 1.13 3.02; H5 1.59 -0.62 2.54; C6 -0.01 2.28 1.44; H7 -1.49 1.89 1.15; H8 0.14 2.86 2.38; Mo(s) -0.30 0.92 -1.52; Mo(s) 0.58 -1.67 -0.70; Mo(s) -1.95 -0.97 0.02; Mo(s) 2.23 0.41 0.14; Mo(s) 1.35 2.87 -0.61; Mo(s) -1.19 3.34 0.05"}}, "run_times": ["a search for a fragment's poses with the learned potential PET-MAD (92 atoms): 473 s on 16 vCPUs (AMD EPYC).", "a search for a step's saddles with the learned potential PET-MAD (92 atoms): 398 s on 16 vCPUs (AMD EPYC).", "rev-vdW-DF2 search for a saddle and its ends in our DFT code, with the learned potential PET-MAD choosing the steps (92 atoms): 2,781 s on 16 vCPUs (Intel Xeon).", "rev-vdW-DF2 relaxation of a slab in our DFT code (84 atoms): 71 s on 16 vCPUs (Intel Xeon).", "rev-vdW-DF2 single point on a slab in our DFT code, with a search for lower electronic states, 3 runs (84 to 92 atoms): 55 to 929 s each on 16 vCPUs (AMD EPYC, Intel Xeon).", "r²SCAN+rVV10 single point on a slab in our DFT code, with a search for lower electronic states, 2 runs (84 to 92 atoms): 183 to 463 s each on 16 vCPUs (AMD EPYC, Intel Xeon).", "optB88-vdW single point on a slab in our DFT code, with a search for lower electronic states, 2 runs (84 to 92 atoms): 81 to 179 s each on 16 vCPUs (Intel Xeon).", "RPBE single point on a slab in our DFT code, with a search for lower electronic states, 2 runs (84 to 92 atoms): 124 to 168 s each on 16 vCPUs (AMD EPYC, Intel Xeon).", "searches for saddles and their ends with a learned potential, and not DFT (92 atoms): 20 s on one shared H100.", "rev-vdW-DF2 force constants of an adsorbate by finite differences in our DFT code, 2 runs (92 atoms): 1,040 to 1,576 s each on 16 vCPUs (AMD EPYC, Intel Xeon)."]}